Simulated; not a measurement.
{"formula": "Sc2SiTe", "space_group": "R-3m", "property": "phonon-limited electrical resistivity", "method": {"name": "Harmonic phonons and their coupling to the electrons by linear response in r²SCAN, without spin–orbit coupling, and then the Boltzmann equation, whose result our own script scales to the converged plasma energy", "program": "dft", "known_error": "In our tests it gave 0.35 to 1.6 times the measured resistivities of 37 compounds, and typically 0.85 times."}, "notes": ["The mesh of phonons stands for a supercell 11 Å wide. The electrons' smearing of 0.4 eV, with which the phonons were calculated, can hide a weak charge-density wave. For the sums over the Fermi surface, the phonons and their coupling were interpolated onto a much denser mesh.", "The resistivity that is given without an axis is the inverse of the conductivity's mean over directions, the mean free path is a mean too, and the plasma energy a root mean square.", "In our tests on 20 superconductors, λ in r²SCAN was typically 1.5 times the value inferred from experiment."], "caution": "Some of these results are doubtful; see the notes after them.", "values": {"resistivity_300K_microohm_cm": 22, "resistivity_by_axis_300K_microohm_cm": {"a": 21, "c": 24}, "resistivity_rise_300K_percent_per_K": 0.4, "resistivity_77K_microohm_cm": 2.4, "resistivity_of_8nm_wire_along_best_of_three_axes_300K_microohm_cm": 81, "current_weighted_mean_free_path_300K_nm": 24, "drude_lifetime_300K_fs": 40, "electronic_thermal_conductivity_by_wiedemann_franz_300K_W_per_m_K": 34, "plasma_energy_eV": 2.4, "plasma_energy_by_axis_eV": {"a": 2.4, "c": 2.2}, "root_mean_square_fermi_speed_1e6_m_per_s": 0.58, "states_of_both_spins_at_fermi_level_per_eV_per_atom": 0.15, "electron_phonon_coupling_lambda": 0.11, "transport_electron_phonon_coupling": 0.11, "phonon_energy_below_which_half_of_the_transport_coupling_lies_meV": 28, "phonon_energy_below_which_half_of_the_resistivity_at_77K_lies_meV": 15}, "structure": {"cell": {"a": 3.994, "c": 20.122}, "sites": [["Sc", "6c", 0, 0, 0.2613], ["Si", "3a", 0, 0, 0], ["Te", "3b", 0, 0, 0.5]], "relaxed_in": "r²SCAN", "starting_structure": "a calculated one from the Alexandria database"}, "ground_state": {"method": "r²SCAN", "program": "dft", "energy_above_hull_meV_per_atom": 45, "magnetic_order": "none"}, "notes_on_the_results": {"notes": ["In μΩ cm, the resistivity is 1207 times the transport coupling, λ_tr, over the square of the plasma energy in eV, times 0.91 for how fully 300 K excites the phonons, and times 0.99 for the rest: the current favours the states that scatter least, and the bands change within kT of the Fermi level. The rise with temperature and the value at 77 K are by Ziman's formula, which at 77 K lay 10 to 80% above the full Boltzmann equation in our tests.", "The wire is a square one along a, the best of three directions at right angles, whose walls scatter every electron diffusely. Wires in other directions may differ: in our two tests on cubic metals, they gave up to 7% more in NiAl, and about twice as much in ReO₃.", "The mean free path isn't scaled to the converged plasma energy, and its convergence with the mesh for the Fermi surface wasn't checked. With an eighth of the points on the mesh for the Fermi surface, the resistivity comes out 1% lower, and the wire's differs by under 1%. The full mesh's density of states is within 3% of the converged one. The phonons' own mesh wasn't refined. At q = (0, 0, 1.5) and q = (0.5, 0, 0.5) in the reciprocal axes of the cell that is given, where a distortion would double the primitive cell, the phonons are merely interpolated, so an instability there could be missed."]}, "run_times": {"this_property": ["r²SCAN single point (4 atoms, 108 k-points): 3 s on 4 vCPUs (Intel Xeon 6975P-C).", "r²SCAN relaxation, 2 runs (4 atoms, 3 steps): 6 s (500 k-points) and 11 s (2,704 k-points) on 4 vCPUs.", "r²SCAN DFPT electron–phonon coupling with its ground state, Boltzmann resistivity and Eliashberg equations (4 atoms, 432 k-points, 16-point q-mesh, 8,192-point fine k- and q-mesh): 15 min on 16 vCPUs (Intel Xeon).", "Together these used 4.0 vCPU-hours."]}}